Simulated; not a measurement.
{"formula": "ScNi4As2", "space_group": "P4_2/mnm", "property": "electron–phonon coupling and superconductivity", "method": {"name": "Harmonic phonons and their coupling to the electrons by linear response in r²SCAN, without spin–orbit coupling, and then the isotropic Eliashberg equations, with an assumed μ* of 0.13, the conventional value (arXiv:cond-mat/9604124), which we take at the phonons' root mean square energy", "program": "dft", "known_error": "In our tests on 39 superconductors it gave 0.3 to 5.5 times the measured transition temperature, and typically 1.3 times, on 20 its λ was typically 1.5 times the value inferred from experiment, and a few metals that hardly superconduct, or don't, got transitions of up to 12 K."}, "notes": ["The mesh of phonons stands for a supercell 12 Å wide. The electrons' smearing of 0.4 eV, with which the phonons were calculated, can hide a weak charge-density wave. For the sums over the Fermi surface, the phonons and their coupling were interpolated onto a much denser mesh.", "A transition temperature of zero means that none was found down to 0.1 K."], "caution": "Some of these results are doubtful; see the notes after them.", "structure": {"cell": {"a": 7.046, "c": 3.71}, "sites": [["Sc", "2a", 0, 0, 0], ["Ni", "8i", 0.1551, 0.589, 0], ["As", "4f", 0.2827, 0.2827, 0]], "relaxed_in": "r²SCAN", "starting_structure": "a calculated one from the Materials Project"}, "values": {"electron_phonon_coupling_lambda": 0.26, "lambda_by_the_element_that_moves": {"Sc": 0.04, "Ni": 0.15, "As": 0.07}, "three_lowest_branches_share_of_lambda_percent": 14, "most_strongly_coupled_share_of_the_zone_that_gives_half_of_lambda_percent": 42, "superconducting_temperature_K": 0.0, "superconducting_temperature_at_other_mu_star_K": {"0.10": 0, "0.16": 0}, "superconducting_temperature_anisotropic_K": 0.0, "sommerfeld_coefficient_with_phonon_enhancement_mJ_per_K2_per_mol_of_formula_units": 11, "states_of_both_spins_at_fermi_level_per_eV_per_atom": 0.52, "plasma_energy_eV": 2.9, "root_mean_square_fermi_speed_1e6_m_per_s": 0.29, "coupling_weighted_logarithmic_mean_phonon_energy_meV": 17, "coupling_weighted_root_mean_square_phonon_energy_meV": 20, "lambda_times_mean_square_phonon_energy_meV2": 100, "phonon_energy_below_which_half_of_lambda_lies_meV": 18, "highest_phonon_energy_meV": 39}, "ground_state": {"method": "r²SCAN", "program": "dft", "energy_above_hull_meV_per_atom": 0, "magnetic_order": "none"}, "notes_on_the_results": {"notes": ["The density of states is averaged over much less than 0.1 eV, and a mean over that range differs from it.", "With an eighth of the points on the mesh for the Fermi surface, λ comes out 2% lower. The full mesh's density of states is within 3% of the converged one. The phonons' own mesh wasn't refined. At q = (0.5, 0, 0) and q = (0.5, 0, 0.5) in the reciprocal axes of the cell that is given, where a distortion would double the primitive cell, the phonons are merely interpolated, so an instability there could be missed."]}, "run_times": {"this_property": ["r²SCAN single point, 2 runs (14 atoms): 4 s (48 k-points) and 13 s (450 k-points) on 4 vCPUs (AMD EPYC).", "r²SCAN relaxation (14 atoms, 216 k-points, 2 steps): 8 s on 16 vCPUs (AMD EPYC).", "r²SCAN DFPT electron–phonon coupling with its ground state, Boltzmann resistivity and Eliashberg equations (14 atoms, 216 k-points, 8-point q-mesh, 4,096-point fine k- and q-mesh): 73 min on 60 vCPUs (Intel Xeon).", "Together these used 73 vCPU-hours."]}}